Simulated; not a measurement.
{"material": "amorphous SiO₂/largely crystalline HfO₂ with an oxide layer of 50% B and 50% In", "family": "dipole layers between amorphous silica and largely crystalline hafnia", "design": {"dopant": "B", "codopant": "In", "share": 50}, "added_cations_1e14_per_cm2": {"B": 3.63, "In": 3.63}, "method": "Learned potentials made this structure. NEP89 quenched the two films, and PET-MAD relaxed them, and then, with every mass set to 25 u, melted the middle of the stack at 5000 K, held it at 3200 K for 4.5 ps, cooled it to 1400 K in 9 ps and then to 100 K, and relaxed it. r²SCAN at 500 eV (PAW, Γ point, dipole correction) then relaxed it for up to 12 steps, towards 0.12 eV/Å. Atoms tagged 0 stayed where the potentials put them, and those tagged 2 moved as one body. The undoped stacks' and crystalline oxides' values were calculated beforehand in the DFT code, with the same PAW files. A threshold shift is the vacuum step of a blank, which is the same stack with a layer of HfO₂, less this stack's.", "check_against_measurements": "This method missed its check: for six elements, differences between mean shifts were 0.32 V off, where 0.25 was allowed and predicting no change gives 0.44. That supports a large change's direction, and not its size. The other quantities are unchecked. No measured shift was compared for B. No measured shift was compared for In.", "limits": "There is no silicon channel, gate metal or fixed charge, and the layer was put at the interface by hand. The potentials have no explicit long-range electrostatics. PET-MAD's energies favour large dipoles more than r²SCAN's do, so it probably exaggerates differences between layers. The slab's free faces can set its gap. The melt's height is fixed by an assumed volume for each oxide, which the added thickness mostly repeats.", "note": "This is one small glass. Its step scatters from glass to glass by 0.6 to 1.2 V, depending on the layer, so only the mean of many is a prediction. A state's shares are as the DFT code divides it among the atoms, and another division would give other shares.", "zero_of_the_shifts": "The blank only adds HfO₂ to HfO₂, which should shift nothing, yet its vacuum step lies 0.26 ± 0.05 V from that of the stack with no layer, for an unknown cause. So the zero of these shifts is unsure by about that much, and those from the blank were mostly more negative than the measured ones. This layer's mean shift is negative from the blank and positive from the stack with no layer, so the calculation doesn't show which way it moves a threshold.", "threshold_shift_of_all_cells_V": {"mean": -0.071, "standard_error": 0.074, "cells": 126, "mean_from_the_stack_with_no_layer": 0.189}, "r2SCAN": {"vacuum_step_hafnia_less_silica_eV": -0.818, "slab_gap_eV": 3.232, "highest_filled_state_shares": {"Si": 0.0, "O": 0.96, "Hf": 0.04, "In": 0.0, "B": 0.0}, "lowest_empty_state_shares": {"Si": 0.02, "O": 0.52, "Hf": 0.07, "In": 0.37, "B": 0.02}, "threshold_shift_V": -0.43, "largest_force_left_eV_per_angstrom": 0.07, "dopants": {"B": {"effective_coordination_number": 2.99, "oxygen_bond_angstrom": 1.375, "share_of_its_oxygens_on_Si": 0.17, "share_of_its_oxygens_on_Hf": 0.67}, "In": {"effective_coordination_number": 4.93, "oxygen_bond_angstrom": 2.135, "share_of_its_oxygens_on_Si": 0.35, "share_of_its_oxygens_on_Hf": 0.65}}, "Si_O_Si_bridges": 44, "oxygens_on_one_Si": 8, "O_O_bonds": 0}, "structure_from_the_learned_potentials": {"cell_angstrom": [10.5, 10.5, 29.0], "elements": "Si O O O O O O Si O Si O O Si O Si Si O O O O O O O Si O Si Si Si O Si O O Si O Si O O O Si Si O O O O O O Si Si O O O O O O Si Si O O O O O Si Si O O O O Si O Si O Si Hf O O Hf O O Hf Hf Hf O O Hf O O Hf O O O O O O Hf Hf O O Hf O O O O O O O O Hf O O Hf O O Hf Hf O O Hf O O O O O O Hf O Hf O O O Hf O O O Hf Hf Hf Hf O O O O O Hf Hf O O In B In O O In B O In O B O O O O B O O", "tags": "11101010101011101001100101010110001111101001011000011100110100110100000121111222111222112121221211121112111222122122121122212111121221212121222211111111111111111111", "positions_angstrom": [[7.307, 3.212, 13.688], [4.434, 8.415, 10.348], [4.036, 5.385, 12.651], [4.388, 4.452, 6.216], [2.516, 7.266, 11.63], [7.135, 4.186, 6.149], [1.965, 2.067, 11.874], [8.097, 5.47, 6.524], [6.095, 3.758, 14.705], [2.338, 1.19, 5.96], [6.351, 1.38, 9.965], [5.652, 2.505, 7.593], [5.216, 7.12, 9.695], [6.727, 6.58, 10.072], [8.934, 4.63, 11.666], [0.326, 8.301, 8.585], [8.042, 8.266, 11.975], [5.387, 7.601, 8.194], [7.51, 8.94, 7.127], [6.966, 0.077, 12.176], [2.594, 3.945, 13.947], [2.685, 3.723, 7.928], [7.8, 0.941, 7.718], [1.151, 3.27, 11.113], [9.202, 10.196, 5.572], [6.114, 1.298, 11.579], [0.176, 9.542, 5.903], [3.176, 5.736, 11.325], [9.549, 5.746, 5.824], [3.096, 1.092, 11.215], [9.49, 6.128, 11.425], [5.148, 8.707, 5.932], [6.307, 1.23, 8.365], [0.181, 9.492, 7.517], [2.823, 8.596, 10.591], [8.089, 4.537, 16.048], [9.716, 8.208, 9.783], [4.138, 5.931, 10.052], [7.325, 5.252, 9.273], [5.132, 10.328, 6.188], [8.152, 4.485, 13.07], [1.743, 5.409, 5.988], [5.978, 4.854, 8.43], [2.02, 4.659, 11.077], [0.517, 6.892, 7.795], [3.338, 1.665, 9.696], [6.563, 3.965, 16.258], [0.481, 6.482, 6.221], [0.49, 7.967, 5.435], [2.345, 2.781, 5.503], [3.814, 0.568, 5.643], [5.638, 8.563, 13.128], [1.808, 8.478, 9.344], [10.2, 3.599, 11.716], [2.765, 4.144, 6.358], [6.256, 7.944, 6.863], [7.945, 4.286, 10.407], [5.766, 4.963, 17.215], [8.501, 5.274, 8.1], [4.534, 1.134, 11.922], [6.557, 0.323, 5.525], [7.849, 10.387, 6.456], [7.148, 9.184, 12.955], [0.094, 8.354, 12.334], [1.267, 0.123, 5.331], [0.981, 2.736, 9.582], [5.297, 0.058, 7.814], [2.272, 2.344, 8.674], [1.971, 1.234, 7.544], [5.749, 4.013, 7.039], [7.004, 6.656, 6.244], [9.47, 7.758, 11.372], [10.032, 2.239, 23.234], [6.12, 7.417, 17.738], [8.749, 2.288, 18.513], [9.558, 6.024, 19.811], [7.36, 0.523, 20.046], [3.634, 3.988, 23.661], [2.192, 7.487, 22.139], [4.783, 5.736, 23.227], [6.883, 8.597, 16.385], [10.26, 0.859, 16.35], [3.701, 5.664, 15.005], [10.031, 5.739, 23.242], [6.032, 5.737, 21.642], [6.074, 0.486, 23.608], [2.386, 5.605, 19.161], [2.154, 3.72, 19.879], [8.883, 7.49, 23.669], [0.458, 5.9, 18.277], [8.886, 0.495, 23.669], [8.342, 5.768, 18.289], [8.884, 3.987, 23.664], [4.781, 9.234, 23.232], [3.249, 1.914, 18.92], [0.782, 9.232, 21.657], [5.079, 0.721, 18.63], [9.548, 5.798, 16.658], [2.337, 0.451, 20.018], [0.826, 3.99, 23.607], [10.046, 0.16, 19.743], [1.044, 9.341, 14.885], [9.993, 8.081, 19.495], [3.31, 9.235, 21.845], [4.735, 3.099, 19.167], [2.076, 7.491, 20.02], [4.384, 6.494, 16.831], [8.562, 2.24, 21.845], [0.826, 0.489, 23.607], [7.448, 7.489, 22.135], [4.342, 6.097, 19.06], [3.634, 7.487, 23.66], [10.033, 9.238, 23.244], [6.328, 5.866, 19.253], [8.561, 9.241, 21.858], [3.306, 5.737, 21.844], [10.353, 2.31, 19.685], [0.789, 2.238, 21.652], [7.092, 4.098, 19.975], [1.118, 1.876, 18.056], [0.78, 5.742, 21.655], [3.313, 2.236, 21.85], [6.075, 3.994, 23.607], [6.6, 2.26, 19.162], [3.635, 0.485, 23.663], [8.425, 9.428, 19.455], [5.442, 10.036, 16.522], [3.095, 7.891, 17.258], [2.831, 4.987, 17.29], [7.449, 0.49, 22.141], [3.49, 8.506, 14.224], [8.56, 5.74, 21.854], [6.074, 7.483, 23.603], [1.152, 9.246, 19.565], [7.446, 3.99, 22.135], [1.781, 4.689, 15.615], [4.781, 2.237, 23.24], [6.692, 2.557, 17.065], [6.035, 2.243, 21.657], [8.223, 9.658, 17.497], [0.825, 7.489, 23.617], [6.035, 9.233, 21.65], [2.196, 3.987, 22.134], [2.198, 0.486, 22.136], [7.759, 9.38, 14.479], [0.803, 6.316, 15.11], [1.508, 7.752, 13.64], [4.832, 8.186, 14.162], [2.734, 9.487, 16.078], [7.576, 7.4, 20.052], [8.803, 7.552, 16.053], [8.948, 2.5, 16.401], [3.539, 4.93, 13.85], [2.591, 10.038, 11.281], [9.647, 9.448, 15.583], [6.593, 2.615, 12.357], [0.672, 0.753, 17.359], [0.072, 3.944, 16.244], [5.428, 7.583, 15.256], [1.145, 9.98, 17.622], [3.481, 0.808, 16.993], [4.771, 0.346, 17.36], [8.232, 2.172, 14.488], [9.879, 4.122, 20.152]]}, "structure_after_r2SCAN": {"cell_angstrom": [10.5, 10.5, 29.0], "elements": "Si O O O O O O Si O Si O O Si O Si Si O O O O O O O Si O Si Si Si O Si O O Si O Si O O O Si Si O O O O O O Si Si O O O O O O Si Si O O O O O Si Si O O O O Si O Si O Si Hf O O Hf O O Hf Hf Hf O O Hf O O Hf O O O O O O Hf Hf O O Hf O O O O O O O O Hf O O Hf O O Hf Hf O O Hf O O O O O O Hf O Hf O O O Hf O O O Hf Hf Hf Hf O O O O O Hf Hf O O In B In O O In B O In O B O O O O B O O", "tags": "11101010101011101001100101010110001111101001011000011100110100110100000121111222111222112121221211121112111222122122121122212111121221212121222211111111111111111111", "positions_angstrom": [[7.257, 3.369, 13.596], [4.432, 8.433, 10.33], [4.126, 5.37, 12.54], [4.388, 4.452, 6.216], [2.544, 7.277, 11.618], [7.135, 4.186, 6.149], [1.98, 2.09, 11.872], [8.097, 5.47, 6.524], [6.071, 3.992, 14.589], [2.338, 1.19, 5.96], [6.326, 1.469, 9.938], [5.652, 2.505, 7.593], [5.207, 7.131, 9.69], [6.712, 6.581, 10.077], [8.974, 4.703, 11.621], [0.326, 8.301, 8.585], [8.087, 8.351, 11.913], [5.387, 7.601, 8.194], [7.51, 8.94, 7.127], [7.084, 0.233, 12.054], [2.766, 4.001, 13.988], [2.685, 3.723, 7.928], [7.8, 0.941, 7.718], [1.164, 3.289, 11.103], [9.202, 10.196, 5.572], [6.112, 1.397, 11.545], [0.176, 9.542, 5.903], [3.194, 5.75, 11.282], [9.549, 5.746, 5.824], [3.105, 1.103, 11.213], [9.535, 6.194, 11.38], [5.148, 8.707, 5.932], [6.307, 1.23, 8.365], [0.181, 9.492, 7.517], [2.824, 8.607, 10.58], [8.109, 4.817, 15.863], [9.693, 8.244, 9.738], [4.108, 5.952, 9.979], [7.323, 5.265, 9.268], [5.132, 10.328, 6.188], [8.145, 4.61, 12.994], [1.743, 5.409, 5.988], [5.978, 4.854, 8.43], [2.033, 4.674, 11.061], [0.517, 6.892, 7.795], [3.341, 1.677, 9.695], [6.591, 4.25, 16.117], [0.481, 6.482, 6.221], [0.49, 7.967, 5.435], [2.345, 2.781, 5.503], [3.814, 0.568, 5.643], [5.688, 8.763, 12.961], [1.804, 8.475, 9.34], [10.222, 3.652, 11.712], [2.765, 4.144, 6.358], [6.256, 7.944, 6.863], [7.985, 4.311, 10.382], [5.805, 5.274, 17.048], [8.501, 5.274, 8.1], [4.552, 1.134, 11.91], [6.557, 0.323, 5.525], [7.849, 10.387, 6.456], [7.214, 9.34, 12.834], [0.162, 8.442, 12.23], [1.267, 0.123, 5.331], [0.982, 2.741, 9.58], [5.297, 0.058, 7.814], [2.272, 2.344, 8.674], [1.971, 1.234, 7.544], [5.749, 4.013, 7.039], [7.004, 6.656, 6.244], [9.509, 7.824, 11.331], [10.126, 2.581, 23.036], [6.168, 7.721, 17.571], [8.82, 2.619, 18.357], [9.608, 6.357, 19.608], [7.443, 0.848, 19.859], [3.728, 4.33, 23.463], [2.286, 7.828, 21.941], [4.876, 6.078, 23.029], [6.926, 8.898, 16.226], [10.327, 1.163, 16.174], [3.692, 5.961, 14.816], [10.124, 6.08, 23.045], [6.126, 6.079, 21.444], [6.168, 0.828, 23.41], [2.434, 5.941, 18.997], [2.207, 4.042, 19.689], [8.976, 7.831, 23.472], [0.518, 6.206, 18.091], [8.98, 0.837, 23.471], [8.397, 6.07, 18.099], [8.977, 4.329, 23.466], [4.875, 9.576, 23.035], [3.314, 2.264, 18.738], [0.876, 9.573, 21.46], [5.136, 1.046, 18.464], [9.591, 6.066, 16.472], [2.413, 0.799, 19.826], [0.919, 4.332, 23.409], [10.129, 0.495, 19.545], [1.095, 9.578, 14.76], [10.084, 8.418, 19.267], [3.404, 9.577, 21.647], [4.802, 3.444, 19.009], [2.16, 7.831, 19.826], [4.415, 6.793, 16.658], [8.655, 2.581, 21.647], [0.92, 0.83, 23.41], [7.541, 7.83, 21.938], [4.385, 6.43, 18.869], [3.728, 7.828, 23.462], [10.127, 9.58, 23.047], [6.375, 6.195, 19.077], [8.654, 9.582, 21.66], [3.4, 6.079, 21.646], [10.441, 2.666, 19.503], [0.882, 2.579, 21.454], [7.172, 4.435, 19.786], [1.198, 2.219, 17.855], [0.874, 6.083, 21.458], [3.407, 2.577, 21.653], [6.169, 4.335, 23.41], [6.659, 2.588, 19.025], [3.728, 0.826, 23.466], [8.516, 9.761, 19.272], [5.446, 10.312, 16.367], [3.102, 8.176, 17.033], [2.893, 5.261, 17.144], [7.542, 0.831, 21.943], [3.544, 8.801, 14.051], [8.653, 6.081, 21.657], [6.168, 7.825, 23.406], [1.236, 9.578, 19.369], [7.539, 4.332, 21.938], [1.828, 4.876, 15.52], [4.875, 2.578, 23.042], [6.725, 2.856, 16.938], [6.129, 2.585, 21.459], [8.259, 9.988, 17.316], [0.918, 7.831, 23.419], [6.129, 9.574, 21.453], [2.29, 4.328, 21.937], [2.291, 0.827, 21.939], [7.803, 9.599, 14.343], [0.836, 6.49, 14.964], [1.571, 7.947, 13.592], [4.872, 8.45, 14.005], [2.83, 9.833, 15.893], [7.667, 7.731, 19.856], [8.874, 7.841, 15.921], [8.97, 2.765, 16.255], [3.635, 5.044, 13.785], [2.59, 10.054, 11.264], [9.703, 9.739, 15.465], [6.516, 2.75, 12.295], [0.755, 1.087, 17.172], [0.092, 4.189, 16.112], [5.466, 7.864, 15.109], [1.258, 10.327, 17.435], [3.557, 1.179, 16.804], [4.821, 0.679, 17.193], [8.172, 2.33, 14.402], [9.941, 4.46, 19.998]]}, "run_times": ["melt and quench of 2 cells with the learned potential PET-MAD, 64 runs (164 atoms): 2,041 to 6,182 s each on 4 vCPUs (AMD EPYC, Intel Xeon).", "r²SCAN relaxation, 128 runs (164 atoms): 115 to 1,090 s each on 16 vCPUs (AMD EPYC, Intel Xeon).", "HSE06 single point, 4 runs (164 atoms): 442 to 849 s each on 16 vCPUs (AMD EPYC, Intel Xeon)."]}